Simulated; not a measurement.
{"material": "amorphous Zr₀.₇Nb₀.₃O₁.₃₁N₀.₅₆ on GaN", "family": "amorphous insulators on GaN and silicon carbide", "design": {"channel": "GaN", "host": "Zr", "guest": "Nb", "share": 0.3, "nitrogen": 0.3}, "what": "one periodic stack of amorphous Zr₀.₇Nb₀.₃O₁.₃₁N₀.₅₆ and GaN(0001), with two interfaces", "formula": "Ga120Nb11Zr26H18N143O54", "method": "Quenched from the melt with the learned potential PET-MAD, and partly relaxed in r²SCAN with the channel's inner planes held. The barriers use this stack's line-up, HSE06 edges for the channel, and dielectric-dependent PBE0 edges for the vibrating glass. The channel is two mirrored halves, whose backs are capped with hydrogen and face each other across a gap.", "check_against_measurements": {"summary": "Barriers for holes were compared with 18 photoemission values from three groups, mostly of simple oxides on GaN. A change of insulator within one group's values was 0.63 eV off, against 1.03 eV for predicting no change, but among the metal oxides alone it was hardly better than predicting no change. Barriers for electrons failed the same check (1.6 eV off, no better than no change), and oxynitrides, the interface's own dipole and the other properties are unchecked.", "properties": {"barrier for holes": {"bar": "missed, with an error in a change of 0.63 eV, where 0.5 was allowed and predicting no change gives 1.03", "least_change_taken_as_resolved": "0.65 eV"}}, "failed": {"barrier for electrons": "an error in a change of 1.63 eV, against a bar of 0.50 and 1.60 for predicting no change"}}, "known_limit": "Against 12 measured cases on GaN and SiC, ten of this method's conduction edges were within about 0.8 eV, as often high as low. MgO's was about 3 eV too low, and that of an oxide of Al and Ti 1.5 eV too high. So a change in the barrier for electrons between insulators was no better than predicting none.", "caveats": ["By our own rule, a cell is partly crystallised if its cations' strongest Bragg peak is over half a perfect crystal's. Glassy ones have 0.15 to 0.4 of it, and some lie between.", "The hybrid's gaps of these glasses can miss those of real films by about 2 eV either way. Silica's is 9.9 eV against a measured 8.9 (Afanas'ev and Stesmans, 2000), and MgO's barriers on GaN are 2.3 eV for holes and 0.1 for electrons, against a measured 1.2 and 2.8 (Supardan and colleagues, 2019)."], "against_photoemission": "This very pair wasn't compared. In the check's ZrO₂ on GaN, the insulator's conduction edge over the channel's valence edge is 0.32 eV below one group's measured value, and the barrier for holes is 0.75 eV above one group's measured value. Nitrogen moves the valence edge, and this design may miss by another amount.", "quench_ps": 13.8, "partly_crystallised": false, "strongest_bragg_peak_of_the_cations": 0.386, "barriers_ev": {"electrons": 0.047, "holes": 0.219}, "r2scan_gap_at_one_k_point_ev": 2.094, "largest_force_left_ev_angstrom": 0.134, "structure_from_learned_potential": {"lattice_angstrom": [[9.567, 5.524, 0.0], [-9.567, 5.524, 0.0], [0.0, 0.0, 44.715]], "sites_fractional": [["Ga", 0.997, 0.5017, 0.6295], ["Ga", 0.1585, 0.8304, 0.6282], ["Ga", 0.9932, 0.9996, 0.6294], ["Ga", 0.165, 0.337, 0.6276], ["Ga", 0.3272, 0.6666, 0.6283], ["Ga", 0.3272, 0.1659, 0.6267], ["Ga", 0.4948, 0.501, 0.6258], ["Ga", 0.6586, 0.8334, 0.6274], ["Ga", 0.4945, 0.9974, 0.6282], ["Ga", 0.6617, 0.3346, 0.6242], ["Ga", 0.8286, 0.6708, 0.6266], ["Ga", 0.8289, 0.1672, 0.6256], ["N", 0.1607, 0.6668, 0.6133], ["N", 0.3279, 0.9986, 0.6144], ["N", 0.1603, 0.167, 0.6137], ["N", 0.3286, 0.5011, 0.6126], ["N", 0.4932, 0.8331, 0.6125], ["N", 0.4934, 0.3319, 0.6124], ["N", 0.6613, 0.6667, 0.6128], ["N", 0.8289, 0.0004, 0.6132], ["N", 0.6616, 0.1653, 0.6125], ["N", 0.8305, 0.5027, 0.6136], ["N", 0.9959, 0.8365, 0.613], ["N", 0.9968, 0.3355, 0.6139], ["Ga", 0.1661, 0.6667, 0.5698], ["Ga", 0.3328, 0.9994, 0.5699], ["Ga", 0.1652, 0.1664, 0.5697], ["Ga", 0.3325, 0.5005, 0.5692], ["Ga", 0.4991, 0.8332, 0.5694], ["Ga", 0.4988, 0.333, 0.5688], ["Ga", 0.6662, 0.6668, 0.5692], ["Ga", 0.8331, 0.9997, 0.5695], ["Ga", 0.6657, 0.1654, 0.5689], ["Ga", 0.8342, 0.5011, 0.5695], ["Ga", 0.9999, 0.8343, 0.5695], ["Ga", 0.0, 0.3343, 0.5697], ["N", 0.0, 0.5, 0.5551], ["N", 0.1667, 0.8333, 0.5551], ["N", 0.0, 0.0, 0.5551], ["N", 0.1667, 0.3333, 0.5551], ["N", 0.3333, 0.6667, 0.5551], ["N", 0.3333, 0.1667, 0.5551], ["N", 0.5, 0.5, 0.5551], ["N", 0.6667, 0.8333, 0.5551], ["N", 0.5, 0.0, 0.5551], ["N", 0.6667, 0.3333, 0.5551], ["N", 0.8333, 0.6667, 0.5551], ["N", 0.8333, 0.1667, 0.5551], ["Ga", 0.0, 0.5, 0.5113], ["Ga", 0.1667, 0.8333, 0.5113], ["Ga", 0.0, 0.0, 0.5113], ["Ga", 0.1667, 0.3333, 0.5113], ["Ga", 0.3333, 0.6667, 0.5113], ["Ga", 0.3333, 0.1667, 0.5113], ["Ga", 0.5, 0.5, 0.5113], ["Ga", 0.6667, 0.8333, 0.5113], ["Ga", 0.5, 0.0, 0.5113], ["Ga", 0.6667, 0.3333, 0.5113], ["Ga", 0.8333, 0.6667, 0.5113], ["Ga", 0.8333, 0.1667, 0.5113], ["N", 0.1667, 0.6667, 0.497], ["N", 0.3333, 1.0, 0.497], ["N", 0.1667, 0.1667, 0.497], ["N", 0.3333, 0.5, 0.497], ["N", 0.5, 0.8333, 0.497], ["N", 0.5, 0.3333, 0.497], ["N", 0.6667, 0.6667, 0.497], ["N", 0.8333, 1.0, 0.497], ["N", 0.6667, 0.1667, 0.497], ["N", 0.8333, 0.5, 0.497], ["N", 0.0, 0.8333, 0.497], ["N", 1.0, 0.3333, 0.497], ["Ga", 0.1667, 0.6667, 0.4532], ["Ga", 0.3333, 1.0, 0.4532], ["Ga", 0.1667, 0.1667, 0.4532], ["Ga", 0.3333, 0.5, 0.4532], ["Ga", 0.5, 0.8333, 0.4532], ["Ga", 0.5, 0.3333, 0.4532], ["Ga", 0.6667, 0.6667, 0.4532], ["Ga", 0.8333, 1.0, 0.4532], ["Ga", 0.6667, 0.1667, 0.4532], ["Ga", 0.8333, 0.5, 0.4532], ["Ga", 0.0, 0.8333, 0.4532], ["Ga", 1.0, 0.3333, 0.4532], ["N", 0.0, 0.5, 0.4389], ["N", 0.1667, 0.8333, 0.4389], ["N", 0.0, 0.0, 0.4389], ["N", 0.1667, 0.3333, 0.4389], ["N", 0.3333, 0.6667, 0.4389], ["N", 0.3333, 0.1667, 0.4389], ["N", 0.5, 0.5, 0.4389], ["N", 0.6667, 0.8333, 0.4389], ["N", 0.5, 0.0, 0.4389], ["N", 0.6667, 0.3333, 0.4389], ["N", 0.8333, 0.6667, 0.4389], ["N", 0.8333, 0.1667, 0.4389], ["Ga", 0.0, 0.5, 0.3951], ["Ga", 0.1667, 0.8333, 0.3951], ["Ga", 0.0, 0.0, 0.3951], ["Ga", 0.1667, 0.3333, 0.3951], ["Ga", 0.3333, 0.6667, 0.3951], ["Ga", 0.3333, 0.1667, 0.3951], ["Ga", 0.5, 0.5, 0.3951], ["Ga", 0.6667, 0.8333, 0.3951], ["Ga", 0.5, 0.0, 0.3951], ["Ga", 0.6667, 0.3333, 0.3951], ["Ga", 0.8333, 0.6667, 0.3951], ["Ga", 0.8333, 0.1667, 0.3951], ["N", 0.1667, 0.6667, 0.3808], ["N", 0.3333, 1.0, 0.3808], ["N", 0.1667, 0.1667, 0.3808], ["N", 0.3333, 0.5, 0.3808], ["N", 0.5, 0.8333, 0.3808], ["N", 0.5, 0.3333, 0.3808], ["N", 0.6667, 0.6667, 0.3808], ["N", 0.8333, 1.0, 0.3808], ["N", 0.6667, 0.1667, 0.3808], ["N", 0.8333, 0.5, 0.3808], ["N", 0.0, 0.8333, 0.3808], ["N", 1.0, 0.3333, 0.3808], ["H", 0.3333, 1.0, 0.358], ["H", 0.1667, 0.1667, 0.358], ["H", 0.3333, 0.5, 0.358], ["H", 0.5, 0.8333, 0.358], ["H", 0.6667, 0.6667, 0.358], ["H", 0.6667, 0.1667, 0.358], ["H", 0.8333, 0.5, 0.358], ["H", 0.0, 0.8333, 0.358], ["H", 1.0, 0.3333, 0.358], ["Ga", 0.0063, 0.5011, 0.9974], ["Ga", 0.172, 0.8321, 0.0006], ["Ga", 0.0028, 0.9982, 0.0024], ["Ga", 0.1704, 0.3287, 0.9995], ["Ga", 0.3384, 0.6626, 0.0019], ["Ga", 0.3373, 0.1675, 0.0023], ["Ga", 0.5069, 0.4986, 0.0014], ["Ga", 0.6715, 0.8346, 0.9986], ["Ga", 0.5008, 0.0028, 0.0017], ["Ga", 0.6712, 0.3352, 0.9984], ["Ga", 0.8344, 0.668, 0.9979], ["Ga", 0.8365, 0.1649, 0.9978], ["N", 0.17, 0.6629, 0.0144], ["N", 0.334, 0.999, 0.0156], ["N", 0.1689, 0.165, 0.0155], ["N", 0.3367, 0.4946, 0.0146], ["N", 0.5029, 0.8343, 0.0138], ["N", 0.5067, 0.3332, 0.0151], ["N", 0.6702, 0.6686, 0.0143], ["N", 0.8371, 0.0015, 0.0147], ["N", 0.6713, 0.1695, 0.014], ["N", 0.8388, 0.5024, 0.012], ["N", 0.0023, 0.8293, 0.0139], ["N", 0.0048, 0.3338, 0.0125], ["Ga", 0.1664, 0.6653, 0.058], ["Ga", 0.3334, 0.9996, 0.0587], ["Ga", 0.1668, 0.1668, 0.0587], ["Ga", 0.3336, 0.4987, 0.0583], ["Ga", 0.5011, 0.8336, 0.0579], ["Ga", 0.5017, 0.3336, 0.0584], ["Ga", 0.6677, 0.6676, 0.0579], ["Ga", 0.8333, 0.0006, 0.058], ["Ga", 0.6681, 0.1678, 0.0577], ["Ga", 0.8343, 0.5005, 0.0569], ["Ga", 0.9998, 0.832, 0.0579], ["Ga", 0.0004, 0.3334, 0.057], ["N", 0.0, 0.5, 0.0724], ["N", 0.1667, 0.8333, 0.0724], ["N", 0.0, 0.0, 0.0724], ["N", 0.1667, 0.3333, 0.0724], ["N", 0.3333, 0.6667, 0.0724], ["N", 0.3333, 0.1667, 0.0724], ["N", 0.5, 0.5, 0.0724], ["N", 0.6667, 0.8333, 0.0724], ["N", 0.5, 0.0, 0.0724], ["N", 0.6667, 0.3333, 0.0724], ["N", 0.8333, 0.6667, 0.0724], ["N", 0.8333, 0.1667, 0.0724], ["Ga", 0.0, 0.5, 0.1162], ["Ga", 0.1667, 0.8333, 0.1162], ["Ga", 0.0, 0.0, 0.1162], ["Ga", 0.1667, 0.3333, 0.1162], ["Ga", 0.3333, 0.6667, 0.1162], ["Ga", 0.3333, 0.1667, 0.1162], ["Ga", 0.5, 0.5, 0.1162], ["Ga", 0.6667, 0.8333, 0.1162], ["Ga", 0.5, 0.0, 0.1162], ["Ga", 0.6667, 0.3333, 0.1162], ["Ga", 0.8333, 0.6667, 0.1162], ["Ga", 0.8333, 0.1667, 0.1162], ["N", 0.1667, 0.6667, 0.1305], ["N", 0.3333, 1.0, 0.1305], ["N", 0.1667, 0.1667, 0.1305], ["N", 0.3333, 0.5, 0.1305], ["N", 0.5, 0.8333, 0.1305], ["N", 0.5, 0.3333, 0.1305], ["N", 0.6667, 0.6667, 0.1305], ["N", 0.8333, 1.0, 0.1305], ["N", 0.6667, 0.1667, 0.1305], ["N", 0.8333, 0.5, 0.1305], ["N", 0.0, 0.8333, 0.1305], ["N", 1.0, 0.3333, 0.1305], ["Ga", 0.1667, 0.6667, 0.1742], ["Ga", 0.3333, 1.0, 0.1742], ["Ga", 0.1667, 0.1667, 0.1742], ["Ga", 0.3333, 0.5, 0.1742], ["Ga", 0.5, 0.8333, 0.1742], ["Ga", 0.5, 0.3333, 0.1742], ["Ga", 0.6667, 0.6667, 0.1742], ["Ga", 0.8333, 1.0, 0.1742], ["Ga", 0.6667, 0.1667, 0.1742], ["Ga", 0.8333, 0.5, 0.1742], ["Ga", 0.0, 0.8333, 0.1742], ["Ga", 1.0, 0.3333, 0.1742], ["N", 0.0, 0.5, 0.1886], ["N", 0.1667, 0.8333, 0.1886], ["N", 0.0, 0.0, 0.1886], ["N", 0.1667, 0.3333, 0.1886], ["N", 0.3333, 0.6667, 0.1886], ["N", 0.3333, 0.1667, 0.1886], ["N", 0.5, 0.5, 0.1886], ["N", 0.6667, 0.8333, 0.1886], ["N", 0.5, 0.0, 0.1886], ["N", 0.6667, 0.3333, 0.1886], ["N", 0.8333, 0.6667, 0.1886], ["N", 0.8333, 0.1667, 0.1886], ["Ga", 0.0, 0.5, 0.2323], ["Ga", 0.1667, 0.8333, 0.2323], ["Ga", 0.0, 0.0, 0.2323], ["Ga", 0.1667, 0.3333, 0.2323], ["Ga", 0.3333, 0.6667, 0.2323], ["Ga", 0.3333, 0.1667, 0.2323], ["Ga", 0.5, 0.5, 0.2323], ["Ga", 0.6667, 0.8333, 0.2323], ["Ga", 0.5, 0.0, 0.2323], ["Ga", 0.6667, 0.3333, 0.2323], ["Ga", 0.8333, 0.6667, 0.2323], ["Ga", 0.8333, 0.1667, 0.2323], ["N", 0.1667, 0.6667, 0.2466], ["N", 0.3333, 1.0, 0.2466], ["N", 0.1667, 0.1667, 0.2466], ["N", 0.3333, 0.5, 0.2466], ["N", 0.5, 0.8333, 0.2466], ["N", 0.5, 0.3333, 0.2466], ["N", 0.6667, 0.6667, 0.2466], ["N", 0.8333, 1.0, 0.2466], ["N", 0.6667, 0.1667, 0.2466], ["N", 0.8333, 0.5, 0.2466], ["N", 0.0, 0.8333, 0.2466], ["N", 1.0, 0.3333, 0.2466], ["H", 0.3333, 1.0, 0.2695], ["H", 0.1667, 0.1667, 0.2695], ["H", 0.3333, 0.5, 0.2695], ["H", 0.5, 0.8333, 0.2695], ["H", 0.6667, 0.6667, 0.2695], ["H", 0.6667, 0.1667, 0.2695], ["H", 0.8333, 0.5, 0.2695], ["H", 0.0, 0.8333, 0.2695], ["H", 1.0, 0.3333, 0.2695], ["N", 0.512, 0.0051, 0.6717], ["O", 0.1944, 0.3088, 0.9576], ["Zr", 0.4844, 0.8117, 0.6938], ["O", 0.7571, 0.8471, 0.7802], ["Zr", 0.2098, 0.6818, 0.9351], ["O", 0.2413, 0.0125, 0.8454], ["O", 0.8215, 0.3677, 0.8327], ["Nb", 0.1829, 0.8497, 0.8203], ["O", 0.8354, 0.6913, 0.6686], ["O", 0.2696, 0.4697, 0.7785], ["Zr", 0.6714, 0.53, 0.9257], ["O", 0.5346, 0.0175, 0.856], ["N", 0.4512, 0.7324, 0.7889], ["O", 0.3172, 0.4468, 0.7216], ["Zr", 0.7513, 0.7617, 0.8182], ["O", 0.9804, 0.8274, 0.7205], ["O", 0.9068, 0.6788, 0.7757], ["O", 0.5174, 0.2356, 0.7771], ["O", 0.3335, 0.6282, 0.9604], ["Nb", 0.7023, 0.9447, 0.7527], ["Nb", 0.0945, 0.8083, 0.7535], ["O", 0.8254, 0.7196, 0.8986], ["N", 0.6538, 0.1712, 0.9091], ["N", 0.8402, 0.0246, 0.7244], ["Zr", 0.947, 0.6565, 0.8803], ["O", 0.1738, 0.7341, 0.7831], ["Nb", 0.1273, 0.3714, 0.8785], ["O", 0.1966, 0.8134, 0.9607], ["O", 0.6195, 0.762, 0.7277], ["Zr", 0.2261, 0.5933, 0.8055], ["O", 0.1386, 0.7451, 0.8969], ["O", 0.6751, 0.3516, 0.9552], ["N", 0.9159, 0.9282, 0.8397], ["N", 0.5317, 0.5883, 0.9049], ["Zr", 0.4495, 0.6103, 0.7551], ["N", 0.8226, 0.1701, 0.9559], ["Zr", 0.5121, 0.9024, 0.8158], ["O", 0.0111, 0.0293, 0.9034], ["O", 0.8261, 0.1829, 0.6694], ["Zr", 0.8719, 0.257, 0.8007], ["O", 0.4709, 0.466, 0.6666], ["O", 0.3271, 0.2988, 0.8351], ["N", 0.3058, 0.7857, 0.8378], ["Zr", 0.4879, 0.3504, 0.8058], ["O", 0.544, 0.2687, 0.8463], ["Nb", 0.8555, 0.5404, 0.8058], ["O", 0.5229, 0.336, 0.9071], ["Zr", 0.4513, 0.0551, 0.7541], ["N", 0.9428, 0.3023, 0.8894], ["Zr", 0.3822, 0.2338, 0.873], ["Zr", 0.8506, 0.3299, 0.9301], ["Zr", 0.7979, 0.8331, 0.6953], ["O", 0.5441, 0.9532, 0.7327], ["O", 0.3034, 0.16, 0.6691], ["O", 0.6861, 0.067, 0.7838], ["Zr", 0.3487, 0.9091, 0.88], ["O", 0.8036, 0.124, 0.8413], ["N", 0.3334, 0.0715, 0.904], ["Nb", 0.3544, 0.3356, 0.6936], ["O", 0.2197, 0.5205, 0.9079], ["O", 0.1615, 0.1728, 0.7173], ["Zr", 0.6492, 0.9997, 0.9351], ["O", 0.5169, 0.4931, 0.9598], ["O", 0.0814, 0.1961, 0.8549], ["N", 0.7797, 0.5211, 0.7169], ["N", 0.4267, 0.824, 0.9084], ["N", 0.0117, 0.1859, 0.7905], ["Zr", 0.8496, 0.8687, 0.9323], ["Zr", 0.1837, 0.538, 0.702], ["O", 0.182, 0.4865, 0.8452], ["O", 0.6051, 0.7853, 0.8408], ["O", 0.2745, 0.2261, 0.7819], ["N", 0.981, 0.0015, 0.6726], ["N", 0.3495, 0.169, 0.9603], ["O", 0.0185, 0.5081, 0.9541], ["O", 0.2587, 0.304, 0.9011], ["Nb", 0.6545, 0.4043, 0.7438], ["O", 0.0233, 0.4598, 0.7946], ["Nb", 0.8963, 0.0391, 0.8682], ["O", 0.8167, 0.4773, 0.9001], ["Nb", 0.4861, 0.1709, 0.934], ["N", 0.6508, 0.8258, 0.6691], ["O", 0.6482, 0.3099, 0.6657], ["Zr", 0.3614, 0.4876, 0.9337], ["N", 0.6935, 0.8599, 0.9572], ["Zr", 0.9888, 0.1795, 0.6939], ["O", 0.5542, 0.4917, 0.7664], ["O", 0.1648, 0.3397, 0.6702], ["Nb", 0.6562, 0.1739, 0.6865], ["Zr", 0.1296, 0.1214, 0.8149], ["O", 0.0184, 0.9943, 0.9605], ["O", 0.8176, 0.6787, 0.9559], ["Zr", 0.1542, 0.991, 0.6953], ["Zr", 0.7016, 0.2165, 0.8643], ["O", 0.1132, 0.936, 0.7898], ["O", 0.3974, 0.9736, 0.7945], ["N", 0.6951, 0.5459, 0.8196], ["N", 0.0017, 0.6927, 0.835], ["O", 0.0851, 0.6574, 0.725], ["O", 0.0422, 0.3364, 0.7252], ["N", 0.9987, 0.5164, 0.6723], ["O", 0.3434, 0.6815, 0.7282], ["N", 0.7387, 0.9335, 0.8977], ["Zr", 0.5518, 0.7604, 0.8857], ["Zr", 0.1558, 0.2845, 0.7567], ["O", 0.7794, 0.3911, 0.7742], ["O", 0.6316, 0.216, 0.727], ["O", 0.5055, 0.0309, 0.9599], ["O", 0.1288, 0.8282, 0.6698], ["Zr", 0.1792, 0.1388, 0.9345], ["Nb", 0.9508, 0.6313, 0.6932], ["N", 0.3178, 0.6623, 0.67], ["O", 0.4742, 0.3191, 0.7189], ["N", 0.255, 0.9646, 0.7346]]}, "structure_after_r2scan": {"lattice_angstrom": [[9.567, 5.524, 0.0], [-9.567, 5.524, 0.0], [0.0, 0.0, 44.715]], "sites_fractional": [["Ga", 0.998, 0.5005, 0.6295], ["Ga", 0.1598, 0.8295, 0.6283], ["Ga", 0.9939, 0.9981, 0.6296], ["Ga", 0.1663, 0.3356, 0.6277], ["Ga", 0.3279, 0.6651, 0.6285], ["Ga", 0.3279, 0.1645, 0.6268], ["Ga", 0.4958, 0.4993, 0.6259], ["Ga", 0.6601, 0.8318, 0.6277], ["Ga", 0.4957, 0.9967, 0.6283], ["Ga", 0.6621, 0.333, 0.6243], ["Ga", 0.8298, 0.6691, 0.6266], ["Ga", 0.8298, 0.1664, 0.6257], ["N", 0.1615, 0.6658, 0.6133], ["N", 0.3291, 0.9976, 0.6142], ["N", 0.1613, 0.1656, 0.6136], ["N", 0.3299, 0.5001, 0.6127], ["N", 0.4943, 0.832, 0.6127], ["N", 0.4941, 0.3305, 0.6124], ["N", 0.6625, 0.6651, 0.6128], ["N", 0.8297, 0.9996, 0.6133], ["N", 0.6628, 0.1644, 0.6124], ["N", 0.8312, 0.5012, 0.6136], ["N", 0.9969, 0.8351, 0.613], ["N", 0.998, 0.3344, 0.6138], ["Ga", 0.1663, 0.6668, 0.5699], ["Ga", 0.3329, 0.9992, 0.57], ["Ga", 0.1653, 0.1663, 0.5699], ["Ga", 0.3326, 0.5004, 0.5694], ["Ga", 0.4991, 0.833, 0.5696], ["Ga", 0.4987, 0.3329, 0.5689], ["Ga", 0.6664, 0.6668, 0.5693], ["Ga", 0.8333, 0.9996, 0.5697], ["Ga", 0.6658, 0.1653, 0.569], ["Ga", 0.8343, 0.501, 0.5696], ["Ga", 0.0001, 0.8343, 0.5696], ["Ga", 0.0003, 0.3342, 0.5697], ["N", 0.0, 0.5, 0.5551], ["N", 0.1667, 0.8333, 0.5551], ["N", 0.0, 0.0, 0.5551], ["N", 0.1667, 0.3333, 0.5551], ["N", 0.3333, 0.6667, 0.5551], ["N", 0.3333, 0.1667, 0.5551], ["N", 0.5, 0.5, 0.5551], ["N", 0.6667, 0.8333, 0.5551], ["N", 0.5, 0.0, 0.5551], ["N", 0.6667, 0.3333, 0.5551], ["N", 0.8333, 0.6667, 0.5551], ["N", 0.8333, 0.1667, 0.5551], ["Ga", 0.0, 0.5, 0.5113], ["Ga", 0.1667, 0.8333, 0.5113], ["Ga", 0.0, 0.0, 0.5113], ["Ga", 0.1667, 0.3333, 0.5113], ["Ga", 0.3333, 0.6667, 0.5113], ["Ga", 0.3333, 0.1667, 0.5113], ["Ga", 0.5, 0.5, 0.5113], ["Ga", 0.6667, 0.8333, 0.5113], ["Ga", 0.5, 0.0, 0.5113], ["Ga", 0.6667, 0.3333, 0.5113], ["Ga", 0.8333, 0.6667, 0.5113], ["Ga", 0.8333, 0.1667, 0.5113], ["N", 0.1667, 0.6667, 0.497], ["N", 0.3333, 1.0, 0.497], ["N", 0.1667, 0.1667, 0.497], ["N", 0.3333, 0.5, 0.497], ["N", 0.5, 0.8333, 0.497], ["N", 0.5, 0.3333, 0.497], ["N", 0.6667, 0.6667, 0.497], ["N", 0.8333, 1.0, 0.497], ["N", 0.6667, 0.1667, 0.497], ["N", 0.8333, 0.5, 0.497], ["N", 0.0, 0.8333, 0.497], ["N", 1.0, 0.3333, 0.497], ["Ga", 0.1667, 0.6667, 0.4532], ["Ga", 0.3333, 1.0, 0.4532], ["Ga", 0.1667, 0.1667, 0.4532], ["Ga", 0.3333, 0.5, 0.4532], ["Ga", 0.5, 0.8333, 0.4532], ["Ga", 0.5, 0.3333, 0.4532], ["Ga", 0.6667, 0.6667, 0.4532], ["Ga", 0.8333, 1.0, 0.4532], ["Ga", 0.6667, 0.1667, 0.4532], ["Ga", 0.8333, 0.5, 0.4532], ["Ga", 0.0, 0.8333, 0.4532], ["Ga", 1.0, 0.3333, 0.4532], ["N", 0.0, 0.5, 0.4389], ["N", 0.1667, 0.8333, 0.4389], ["N", 0.0, 0.0, 0.4389], ["N", 0.1667, 0.3333, 0.4389], ["N", 0.3333, 0.6667, 0.4389], ["N", 0.3333, 0.1667, 0.4389], ["N", 0.5, 0.5, 0.4389], ["N", 0.6667, 0.8333, 0.4389], ["N", 0.5, 0.0, 0.4389], ["N", 0.6667, 0.3333, 0.4389], ["N", 0.8333, 0.6667, 0.4389], ["N", 0.8333, 0.1667, 0.4389], ["Ga", 0.0, 0.5, 0.3951], ["Ga", 0.1667, 0.8333, 0.3951], ["Ga", 0.0, 0.0, 0.3951], ["Ga", 0.1667, 0.3333, 0.3951], ["Ga", 0.3333, 0.6667, 0.3951], ["Ga", 0.3333, 0.1667, 0.3951], ["Ga", 0.5, 0.5, 0.3951], ["Ga", 0.6667, 0.8333, 0.3951], ["Ga", 0.5, 0.0, 0.3951], ["Ga", 0.6667, 0.3333, 0.3951], ["Ga", 0.8333, 0.6667, 0.3951], ["Ga", 0.8333, 0.1667, 0.3951], ["N", 0.1667, 0.6667, 0.3808], ["N", 0.3333, 1.0, 0.3808], ["N", 0.1667, 0.1667, 0.3808], ["N", 0.3333, 0.5, 0.3808], ["N", 0.5, 0.8333, 0.3808], ["N", 0.5, 0.3333, 0.3808], ["N", 0.6667, 0.6667, 0.3808], ["N", 0.8333, 1.0, 0.3808], ["N", 0.6667, 0.1667, 0.3808], ["N", 0.8333, 0.5, 0.3808], ["N", 0.0, 0.8333, 0.3808], ["N", 1.0, 0.3333, 0.3808], ["H", 0.3333, 1.0, 0.358], ["H", 0.1667, 0.1667, 0.358], ["H", 0.3333, 0.5, 0.358], ["H", 0.5, 0.8333, 0.358], ["H", 0.6667, 0.6667, 0.358], ["H", 0.6667, 0.1667, 0.358], ["H", 0.8333, 0.5, 0.358], ["H", 0.0, 0.8333, 0.358], ["H", 1.0, 0.3333, 0.358], ["Ga", 0.0063, 0.5022, 0.9976], ["Ga", 0.1719, 0.833, 0.0003], ["Ga", 0.0032, 0.9996, 0.0026], ["Ga", 0.171, 0.3303, 0.9997], ["Ga", 0.3385, 0.6641, 0.0017], ["Ga", 0.3379, 0.1683, 0.002], ["Ga", 0.5069, 0.4998, 0.0014], ["Ga", 0.6724, 0.8366, 0.9988], ["Ga", 0.5008, 0.0037, 0.0015], ["Ga", 0.6708, 0.3361, 0.9984], ["Ga", 0.8342, 0.669, 0.9981], ["Ga", 0.8366, 0.1668, 0.9981], ["N", 0.1703, 0.6642, 0.0145], ["N", 0.3342, 0.9996, 0.0155], ["N", 0.1697, 0.1664, 0.0155], ["N", 0.3374, 0.4964, 0.0147], ["N", 0.5032, 0.8355, 0.0138], ["N", 0.5069, 0.3345, 0.0152], ["N", 0.6704, 0.6695, 0.0144], ["N", 0.838, 0.0031, 0.0149], ["N", 0.6707, 0.1706, 0.0141], ["N", 0.8389, 0.5033, 0.0122], ["N", 0.0025, 0.8304, 0.0139], ["N", 0.0055, 0.3354, 0.0128], ["Ga", 0.1664, 0.6657, 0.0579], ["Ga", 0.3333, 0.9997, 0.0586], ["Ga", 0.167, 0.167, 0.0586], ["Ga", 0.3336, 0.4989, 0.0582], ["Ga", 0.5009, 0.8339, 0.0578], ["Ga", 0.5016, 0.3336, 0.0583], ["Ga", 0.6677, 0.6676, 0.0578], ["Ga", 0.8334, 0.0008, 0.058], ["Ga", 0.6678, 0.168, 0.0576], ["Ga", 0.8342, 0.5006, 0.0569], ["Ga", 0.9999, 0.8321, 0.0578], ["Ga", 0.0006, 0.3336, 0.057], ["N", 0.0, 0.5, 0.0724], ["N", 0.1667, 0.8333, 0.0724], ["N", 0.0, 0.0, 0.0724], ["N", 0.1667, 0.3333, 0.0724], ["N", 0.3333, 0.6667, 0.0724], ["N", 0.3333, 0.1667, 0.0724], ["N", 0.5, 0.5, 0.0724], ["N", 0.6667, 0.8333, 0.0724], ["N", 0.5, 0.0, 0.0724], ["N", 0.6667, 0.3333, 0.0724], ["N", 0.8333, 0.6667, 0.0724], ["N", 0.8333, 0.1667, 0.0724], ["Ga", 0.0, 0.5, 0.1162], ["Ga", 0.1667, 0.8333, 0.1162], ["Ga", 0.0, 0.0, 0.1162], ["Ga", 0.1667, 0.3333, 0.1162], ["Ga", 0.3333, 0.6667, 0.1162], ["Ga", 0.3333, 0.1667, 0.1162], ["Ga", 0.5, 0.5, 0.1162], ["Ga", 0.6667, 0.8333, 0.1162], ["Ga", 0.5, 0.0, 0.1162], ["Ga", 0.6667, 0.3333, 0.1162], ["Ga", 0.8333, 0.6667, 0.1162], ["Ga", 0.8333, 0.1667, 0.1162], ["N", 0.1667, 0.6667, 0.1305], ["N", 0.3333, 1.0, 0.1305], ["N", 0.1667, 0.1667, 0.1305], ["N", 0.3333, 0.5, 0.1305], ["N", 0.5, 0.8333, 0.1305], ["N", 0.5, 0.3333, 0.1305], ["N", 0.6667, 0.6667, 0.1305], ["N", 0.8333, 1.0, 0.1305], ["N", 0.6667, 0.1667, 0.1305], ["N", 0.8333, 0.5, 0.1305], ["N", 0.0, 0.8333, 0.1305], ["N", 1.0, 0.3333, 0.1305], ["Ga", 0.1667, 0.6667, 0.1742], ["Ga", 0.3333, 1.0, 0.1742], ["Ga", 0.1667, 0.1667, 0.1742], ["Ga", 0.3333, 0.5, 0.1742], ["Ga", 0.5, 0.8333, 0.1742], ["Ga", 0.5, 0.3333, 0.1742], ["Ga", 0.6667, 0.6667, 0.1742], ["Ga", 0.8333, 1.0, 0.1742], ["Ga", 0.6667, 0.1667, 0.1742], ["Ga", 0.8333, 0.5, 0.1742], ["Ga", 0.0, 0.8333, 0.1742], ["Ga", 1.0, 0.3333, 0.1742], ["N", 0.0, 0.5, 0.1886], ["N", 0.1667, 0.8333, 0.1886], ["N", 0.0, 0.0, 0.1886], ["N", 0.1667, 0.3333, 0.1886], ["N", 0.3333, 0.6667, 0.1886], ["N", 0.3333, 0.1667, 0.1886], ["N", 0.5, 0.5, 0.1886], ["N", 0.6667, 0.8333, 0.1886], ["N", 0.5, 0.0, 0.1886], ["N", 0.6667, 0.3333, 0.1886], ["N", 0.8333, 0.6667, 0.1886], ["N", 0.8333, 0.1667, 0.1886], ["Ga", 0.0, 0.5, 0.2323], ["Ga", 0.1667, 0.8333, 0.2323], ["Ga", 0.0, 0.0, 0.2323], ["Ga", 0.1667, 0.3333, 0.2323], ["Ga", 0.3333, 0.6667, 0.2323], ["Ga", 0.3333, 0.1667, 0.2323], ["Ga", 0.5, 0.5, 0.2323], ["Ga", 0.6667, 0.8333, 0.2323], ["Ga", 0.5, 0.0, 0.2323], ["Ga", 0.6667, 0.3333, 0.2323], ["Ga", 0.8333, 0.6667, 0.2323], ["Ga", 0.8333, 0.1667, 0.2323], ["N", 0.1667, 0.6667, 0.2466], ["N", 0.3333, 1.0, 0.2466], ["N", 0.1667, 0.1667, 0.2466], ["N", 0.3333, 0.5, 0.2466], ["N", 0.5, 0.8333, 0.2466], ["N", 0.5, 0.3333, 0.2466], ["N", 0.6667, 0.6667, 0.2466], ["N", 0.8333, 1.0, 0.2466], ["N", 0.6667, 0.1667, 0.2466], ["N", 0.8333, 0.5, 0.2466], ["N", 0.0, 0.8333, 0.2466], ["N", 1.0, 0.3333, 0.2466], ["H", 0.3333, 1.0, 0.2695], ["H", 0.1667, 0.1667, 0.2695], ["H", 0.3333, 0.5, 0.2695], ["H", 0.5, 0.8333, 0.2695], ["H", 0.6667, 0.6667, 0.2695], ["H", 0.6667, 0.1667, 0.2695], ["H", 0.8333, 0.5, 0.2695], ["H", 0.0, 0.8333, 0.2695], ["H", 1.0, 0.3333, 0.2695], ["N", 0.5152, 0.0044, 0.6716], ["O", 0.1957, 0.312, 0.9581], ["Zr", 0.4851, 0.8094, 0.6935], ["O", 0.7542, 0.8445, 0.7805], ["Zr", 0.2076, 0.6827, 0.9348], ["O", 0.2415, 0.0098, 0.8453], ["O", 0.8161, 0.3608, 0.8328], ["Nb", 0.1886, 0.8504, 0.82], ["O", 0.8384, 0.6901, 0.6684], ["O", 0.2642, 0.4679, 0.7776], ["Zr", 0.671, 0.5311, 0.9258], ["O", 0.5375, 0.009, 0.8566], ["N", 0.4466, 0.726, 0.7894], ["O", 0.3198, 0.4449, 0.7215], ["Zr", 0.7571, 0.7575, 0.8178], ["O", 0.9813, 0.8246, 0.7205], ["O", 0.9044, 0.6776, 0.7763], ["O", 0.5143, 0.2319, 0.777], ["O", 0.3323, 0.6308, 0.9604], ["Nb", 0.7059, 0.9439, 0.7522], ["Nb", 0.0922, 0.8059, 0.754], ["O", 0.8267, 0.7215, 0.8988], ["N", 0.6553, 0.1743, 0.9096], ["N", 0.8459, 0.0245, 0.7244], ["Zr", 0.9448, 0.6567, 0.8796], ["O", 0.1729, 0.7302, 0.7826], ["Nb", 0.124, 0.369, 0.8786], ["O", 0.1938, 0.8142, 0.9604], ["O", 0.6216, 0.7609, 0.7278], ["Zr", 0.2225, 0.59, 0.8055], ["O", 0.1362, 0.7442, 0.8965], ["O", 0.6756, 0.3536, 0.9556], ["N", 0.9202, 0.9244, 0.8397], ["N", 0.5345, 0.5944, 0.9054], ["Zr", 0.4498, 0.6085, 0.7555], ["N", 0.8227, 0.1734, 0.9564], ["Zr", 0.5134, 0.8979, 0.8156], ["O", 0.0112, 0.029, 0.9039], ["O", 0.8272, 0.1803, 0.6692], ["Zr", 0.869, 0.2501, 0.8012], ["O", 0.4714, 0.4624, 0.6665], ["O", 0.3309, 0.2985, 0.8345], ["N", 0.3074, 0.7828, 0.8376], ["Zr", 0.4972, 0.3506, 0.8071], ["O", 0.5422, 0.2616, 0.8472], ["Nb", 0.8641, 0.5388, 0.806], ["O", 0.5215, 0.3374, 0.9072], ["Zr", 0.4531, 0.0528, 0.754], ["N", 0.94, 0.3032, 0.8895], ["Zr", 0.3807, 0.234, 0.8733], ["Zr", 0.8507, 0.3332, 0.9305], ["Zr", 0.7995, 0.8293, 0.6953], ["O", 0.5472, 0.9518, 0.7323], ["O", 0.3038, 0.1563, 0.6689], ["O", 0.6835, 0.0626, 0.7837], ["Zr", 0.3473, 0.9074, 0.8797], ["O", 0.8064, 0.1205, 0.8411], ["N", 0.3343, 0.072, 0.9039], ["Nb", 0.3551, 0.3327, 0.6937], ["O", 0.2159, 0.518, 0.9082], ["O", 0.1639, 0.1707, 0.7166], ["Zr", 0.6514, 0.0028, 0.9356], ["O", 0.5147, 0.4934, 0.9599], ["O", 0.0835, 0.1936, 0.8555], ["N", 0.7794, 0.5175, 0.7169], ["N", 0.4229, 0.8212, 0.9082], ["N", 0.0115, 0.1846, 0.7907], ["Zr", 0.8499, 0.8689, 0.9327], ["Zr", 0.1833, 0.5373, 0.7026], ["O", 0.1808, 0.4827, 0.8451], ["O", 0.61, 0.7824, 0.84], ["O", 0.2687, 0.2189, 0.7814], ["N", 0.9814, 0.9975, 0.6727], ["N", 0.3499, 0.1697, 0.9603], ["O", 0.0177, 0.5089, 0.9548], ["O", 0.2594, 0.3055, 0.9016], ["Nb", 0.6539, 0.4021, 0.7443], ["O", 0.0161, 0.4586, 0.7956], ["Nb", 0.8987, 0.0344, 0.8681], ["O", 0.8173, 0.4817, 0.9012], ["Nb", 0.4851, 0.1712, 0.9335], ["N", 0.6514, 0.8208, 0.6692], ["O", 0.6493, 0.3074, 0.6655], ["Zr", 0.3611, 0.4908, 0.9338], ["N", 0.6942, 0.8629, 0.9575], ["Zr", 0.9898, 0.1772, 0.6937], ["O", 0.5541, 0.4899, 0.767], ["O", 0.166, 0.3364, 0.6699], ["Nb", 0.6579, 0.1731, 0.6868], ["Zr", 0.1308, 0.1195, 0.8148], ["O", 0.0182, 0.9966, 0.9609], ["O", 0.816, 0.6803, 0.9563], ["Zr", 0.1569, 0.9884, 0.6955], ["Zr", 0.7014, 0.2109, 0.8645], ["O", 0.1116, 0.9318, 0.7897], ["O", 0.3965, 0.9688, 0.7943], ["N", 0.7001, 0.5405, 0.8207], ["N", 0.0076, 0.6905, 0.8343], ["O", 0.085, 0.6538, 0.7246], ["O", 0.0438, 0.3344, 0.7246], ["N", 0.9972, 0.5124, 0.6721], ["O", 0.3454, 0.6809, 0.728], ["N", 0.7395, 0.9351, 0.8978], ["Zr", 0.5528, 0.7636, 0.8848], ["Zr", 0.1566, 0.281, 0.7566], ["O", 0.777, 0.3888, 0.7742], ["O", 0.6338, 0.2137, 0.7272], ["O", 0.5055, 0.0296, 0.9598], ["O", 0.1339, 0.8285, 0.6697], ["Zr", 0.1788, 0.1407, 0.935], ["Nb", 0.95, 0.6269, 0.6934], ["N", 0.3181, 0.6608, 0.6701], ["O", 0.4736, 0.3135, 0.7189], ["N", 0.2547, 0.9589, 0.7348]]}, "definitions": "The barrier for holes is the channel's valence edge less the insulator's, and that for electrons is the insulator's conduction edge less the channel's. By our own rule, the glass's valence edge passes over one filled level for every 20 anions, which in oxides usually puts it 0.2 to 0.7 eV under the highest, and with nitrogen can put it further. Its conduction edge passes over up to as many empty levels that are spread over fewer than ten atoms.", "run_times": ["r²SCAN and HSE06 on the channel's crystal (4 atoms): 11 s on 16 vCPUs (Intel Xeon).", "melt, quench and vibrations of the glass with PET-MAD, 6 runs (106 atoms): 2,060 to 2,138 s each on 4 vCPUs (AMD EPYC).", "r²SCAN relaxation of the glass in the DFT code, 6 runs (106 atoms): 208 to 1,317 s each on 16 vCPUs (AMD EPYC, Intel Xeon).", "levels of the glass in the DFT code, once with HSE06 and twice with dielectric-dependent PBE0, 6 runs (106 atoms): 224 to 548 s each on 16 vCPUs (AMD EPYC, Intel Xeon).", "melt and quench of the insulator on the channel with PET-MAD, 10 runs (282 atoms): 804 to 4,902 s each on 16 vCPUs (AMD EPYC, Intel Xeon).", "r²SCAN relaxation of the stack in the DFT code, 10 runs (372 atoms): 302 to 937 s each on 16 vCPUs (AMD EPYC, Intel Xeon)."]}